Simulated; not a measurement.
{"formula": "SrCr2O4", "space_group": "Pmmn", "property": "surface energy and band edges", "of": {"face": "(0 1 0)", "termination": "half a plane of Sr, with 2 O at 1.85 Å beneath it as cut"}, "method": {"name": "r²SCAN+U (U = 1 eV on Cr) on a slab", "program": "dft"}, "notes": ["The cut leaves half of one plane on each side, and a face that ends in a whole plane can have very different values.", "The cut breaks 19.9 Sr–O (2.41 to 2.57 Å) bonds per nm², for the two new faces together.", "With a U, the d or f electrons at a face may have several states, and no other was sought.", "The slab is bare and stoichiometric. A learned potential (PET-OMat) chose its cut and starting positions, from which r²SCAN+U relaxed it, with its middle held.", "The remaining notes are on the crystal's structure and ground state.", "In our tests on oxides, the gap in r²SCAN with a U missed measured ones by 0.5 eV on average, and was about as often too wide as too narrow.", "r²SCAN+U can choose the wrong magnetic order, or give one to a crystal that really has none."], "caution": "Some of these results are doubtful; see the notes after them.", "values": {"surface_energy_J_per_m2": null, "ionisation_energy_eV": null, "electron_affinity_eV": null}, "structure": {"origin_choice": 2, "cell": {"a": 5.88, "b": 11.648, "c": 5.133}, "sites": [["Sr", "2a", 0.25, 0.25, 0.1387], ["Sr", "2b", 0.25, 0.75, 0.4557], ["Cr", "4c", 0, 0, 0], ["Cr", "4e", 0.25, 0.0068, 0.5036], ["O", "4e", 0.25, 0.0915, 0.8346], ["O", "4e", 0.25, 0.5849, 0.1731], ["O", "8g", 0.003, 0.594, 0.6662]], "relaxed_in": "r²SCAN+U (U = 1 eV on Cr)", "starting_structure": "a measured one from the Crystallography Open Database", "slab": {"atoms": 112, "thickness_A": 23.3, "surface_cell": {"a": 5.88, "b": 10.27, "gamma": 90.0}}}, "ground_state": {"method": "r²SCAN+U", "program": "dft", "energy_above_hull_meV_per_atom": 0, "magnetic_order": "antiferromagnetic"}, "notes_on_the_results": {"notes": ["Those differ slightly, which adds to the error of any difference between the runs, and can by itself fail a check.", "The slab, or the cell that it's set against, may not have kept the crystal's state of spins and orbitals, since the slab has under a quarter of that cell's gap. So its figures are unreliable, and none is given as a value.", "The remaining notes are on the crystal's structure and ground state.", "In its magnetic order, a distortion shifts atoms by up to 0.04 Å, which is averaged out in the structure that is given."], "on_the_method": {"known_error": "None applies, since it gives no value."}}, "run_times": {"this_property": ["The learned potential PET-OMat, first guess at the structure, which DFT may not use (28 atoms): 9 s on 4 vCPUs (AMD EPYC).", "The learned potential PET-OMat, screening and relaxations of candidate slabs, 5 runs: from 10 s (at most 96 atoms) to 5.4 min (at most 96 atoms, 9 faces) on 16 vCPUs (AMD EPYC), summing to 15 min.", "r²SCAN+U relaxation in a fixed cell, 7 runs (spin-polarised, cell with vacuum): from 2.7 min (84 atoms, 6 k-points, 7 steps) to 6.3 min (168 atoms, 4 k-points, 6 steps) on 16 vCPUs (AMD EPYC), summing to 34 min.", "r²SCAN+U relaxation in a fixed cell (112 atoms, 28 k-points, spin-polarised, cell with vacuum, 5 steps): 8.9 min on 32 vCPUs (AMD EPYC).", "r²SCAN+U single point, 14 runs (spin-polarised): from 25 s (28 atoms, 40 k-points) to 6.7 min (140 atoms, 8 k-points, cell with vacuum) on 16 vCPUs (AMD EPYC), summing to 41 min.", "r²SCAN+U single point with band energies, 4 runs (spin-polarised): from 15 s (28 atoms, 24 k-points, bands at 1 k-point) to 13 min (168 atoms, 4 k-points, bands at 12 k-points, cell with vacuum) on 16 vCPUs (AMD EPYC), summing to 37 min.", "r²SCAN+U single point with band energies (28 atoms, 18 k-points, bands at 1 k-point, spin-polarised): 37 s on 4 vCPUs (AMD EPYC).", "HSE06 single point with band energies (28 atoms, 18 k-points, bands at 5 k-points, spin-polarised): 2.0 min on 16 vCPUs (Intel Xeon).", "HSE06 single point, 3 runs (spin-polarised, cell with vacuum): from 4.6 min (84 atoms, 3 k-points) to 15 min (112 atoms, 4 k-points) on 16 vCPUs (AMD EPYC), summing to 24 min.", "r²SCAN+U relaxation in a fixed cell (56 atoms, 6 k-points, spin-polarised, cell with vacuum, 8 steps): 15 min on 16 vCPUs (AMD EPYC).", "r²SCAN+U single point, 2 runs (60 k-points, spin-polarised, cell with vacuum): 22 min (56 atoms) and 96 min (112 atoms) on 32 vCPUs.", "r²SCAN+U single point (56 atoms, 8 k-points, spin-polarised, cell with vacuum): 6.2 min on 16 vCPUs (AMD EPYC).", "HSE06 single point, with its SCF unconverged (56 atoms, 8 k-points, spin-polarised, cell with vacuum): 17 min on 16 vCPUs (AMD EPYC).", "HSE06 single point, unfinished (56 atoms, 8 k-points, spin-polarised, cell with vacuum): 20 h on 16 vCPUs (AMD EPYC).", "Together these used 438 vCPU-hours.", "These runs were for 4 cuts of its faces together."]}}